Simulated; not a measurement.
{"formula": "Si3N4", "crystal": "β-Si3N4", "space_group": "P6_3/m", "property": "how much a point defect lowers the lattice thermal conductivity", "of": {"defect": "P between the atoms", "charge": 2, "unpaired_electrons": 1, "masses_amu": {"P": 31.0}, "1e20_per_cm3_as_percent_of_the_atoms": 0.1}, "series": ["Defects between the atoms in β-Si3N4, at a charge of +2, as scatterers of heat", "P between the atoms in β-Si3N4, at each charge, as a scatterer of heat", "P between the atoms in different crystals, at a charge of +2, as a scatterer of heat"], "method": {"programs": "VASP 6.6.1 for the forces, phono3py 4.13 for three-phonon scattering and the Boltzmann equation, FourPhonon 1.3 for four-phonon scattering, and our own scripts for the sum over the three lowest branches, isotope scattering (by Tamura's formula), relaxations, force constants and T-matrix", "steps": ["The defect's spin and starting structure were taken from a separate search of ours in VASP, among several structures. By that search's energies in r²SCAN, set against HSE06's band edges, this is its stable charge for Fermi levels from 0 to 1.6 eV above the valence-band top, in a gap of 5.77 eV.", "It was relaxed in r²SCAN in supercells of 84 and 210 sites, and from r²SCAN's structure in HSE06 and in PBEsol in 84, each at that method's own lattice constants, in a uniform background charge, with its spin held. Its distances and stretching constants are given for the large supercell in r²SCAN, and for the small one in the other two. ", "In each of those, force constants were calculated for the guest and its first neighbours, and for any far-moved or spin-bearing atoms and their neighbours, by moves of ±0.02 Å, with symmetry used for equivalent atoms. In r²SCAN's small supercell that was done for the nearest 20 atoms, out to about the second neighbours, and every method takes the outer ones' part from there. HSE06 and PBEsol take the change from the small supercell to the large one from r²SCAN. Further out, to about 9 Å, the change in the force constants comes from the defect's strain and the pure crystal's third-order constants.", "Each phonon's rate of scattering is the T-matrix's, which holds to all orders for one defect in an endless crystal (after Mingo and others, 2010). It's averaged over the defect's orientations, multiplied by the concentration, and added to the phonon's other rates. A rate that is given for a frequency is a weighted mean over the phonons within about 12% of it, each scaled to it as the fourth power (or within about 20% and as the square, for the pure crystal's). So near a sharp resonance it can be far from the rate at that very frequency. Mass and bonds interfere, so their separate parts don't add up to the whole. A resonance here is a frequency at which one scattering channel's phase shift rises through an odd multiple of π/2, where that channel scatters as strongly as it can. It may be sharp or very broad, and is counted only if the shift goes on by at least 0.1π before it falls back. The shifts are found with the crystal's spectrum smoothed over about 0.2% of its highest frequency, so a resonance that needs a sharper feature of that spectrum, such as a flat band's edge, isn't counted. In 200 tests on coarser grids of frequencies and wavevectors, 96% gave the same result within 3%. In the others the lowest resonance moved by up to 60%, or was found on only one grid.", "The pure crystal was relaxed in each method, at 0 K and with no thermal expansion. HSE06's was relaxed in r²SCAN with the hybrid's change in the forces and stress added, as found in a supercell of 84 atoms.", "Its harmonic force constants come from moving each atom by ±0.02 Å, in r²SCAN in a supercell of 210 atoms. HSE06's and PBEsol's are those, plus the method's own difference from r²SCAN in 84 atoms. Each supercell has one k-point, away from Γ, and a cutoff of 420 eV. The dipoles' long-range part has VASP's Born charges in PBEsol, and the electronic permittivity in r²SCAN from our DFT code. It's multiplied by 1.01 in HSE06 and 0.93 in PBEsol, as fitted to their distant force constants.", "Its third- and fourth-order constants were fitted to the forces in small, randomly shaken supercells, in r²SCAN and in PBEsol. HSE06 has no fit of its own. It takes r²SCAN's, with the third order multiplied by 1.01, the ratio of the two methods' cubic forces in one shaken supercell.", "The conductivity is the lattice's alone, with three-phonon, four-phonon and natural isotope scattering, and is a mean over directions unless one is named. Relaxation times were summed over a mesh of 1,701 wavevectors, except in the three lowest branches, which our own script summed over 6,000 distinct ones that crowd towards Γ. There the three- and four-phonon rates are interpolated, with the three-phonon ones near Γ calculated on meshes two and four times as fine. For longer waves than were calculated, both are taken to fall as the square of the frequency. What the full solution of the Boltzmann equation adds to the relaxation times' result was taken from a mesh of 275 wavevectors, and the tunnelling between branches was added."], "known_error": "This method missed our pass mark against measurements at 300 K. For 11 impurities that give few free carriers, r²SCAN's added thermal resistivity is typically off by a factor of 1.6, either way, where the mark was 1.5. The worst three are off by 2.5 to 3, and the conductivity itself typically by 22%. Of 21 pairs of their samples that differ clearly, 15 are in the right order. A twelfth impurity gave no result. No interstitial is in that check. It's much worse for dopants that give free carriers. For five in Si, 3C-SiC and GaN, the measured added resistivity is typically four times r²SCAN's, and can be far more, probably because the carriers' own scattering is left out. So these values aren't those of a crystal with that many free carriers. The change in the force constants is cut off beyond the nearest atoms, in every method alike. Against r²SCAN's own forces for a frozen sound wave, on ten dopants, that put the bonds' part of the scattering off by about 10% in the middle of the acoustic band, and by a typical factor of 1.5 (2.7 at worst) at the lowest frequencies tested, either way. Against published calculations of 12 defects, r²SCAN's added resistivity is within 40% for nine. For three shallow dopants it's about two to four times smaller than theirs, which we haven't explained."}, "results": {"r²SCAN": {"mean_conductivity_at_300_K_without_free_carriers_W_per_m_K": {"pure": 208, "1e17 per cm³": 208, "1e18 per cm³": 205, "1e19 per cm³": 181, "1e20 per cm³": 106, "1e21 per cm³": 41.8}, "defects_per_cm3_that_lower_it_by": {"a tenth": 7.3e+18, "half": 1.1e+20}, "with_1e20_defects_per_cm3": {"fall_at_300_K_percent": 49, "added_thermal_resistivity_at_300_K_m_K_per_kW": 4.6, "conductivity_at_300_K_with_part_of_the_scattering_W_per_m_K": {"the change of the bonds alone, as if the guest had no mass": 129}, "other_conductivities_W_per_m_K": {"across c, at 300 K": {"pure": 143, "with_defects": 80.0}, "along c, at 300 K": {"pure": 337, "with_defects": 159}, "at 200 K": {"pure": 395, "with_defects": 155}, "at 400 K": {"pure": 137, "with_defects": 81.9}, "at 600 K": {"pure": 80.8, "with_defects": 56.8}, "with boundaries that limit free paths to 20 nm, at 300 K": {"pure": 25.1, "with_defects": 19.0}, "with boundaries that limit free paths to 100 nm, at 300 K": {"pure": 66.8, "with_defects": 38.7}, "with boundaries that limit free paths to 1000 nm, at 300 K": {"pure": 143, "with_defects": 66.7}}, "below_which_half_of_the_heat_is_carried_by_relaxation_times_at_300_K": {"frequency_THz": {"pure": 5.0}, "free_path_nm": {"pure": 260}}, "mean_scattering_rates_of_phonons_at_300_K_per_ns": {"2 THz": {"by_the_defects": 1.2, "by_their_bonds_alone": 1.1, "in_the_pure_crystal": 5.8}, "3 THz": {"by_the_defects": 18, "by_their_bonds_alone": 17, "in_the_pure_crystal": 13}, "4 THz": {"by_the_defects": 110, "by_their_bonds_alone": 14, "in_the_pure_crystal": 17}, "6 THz": {"by_the_defects": 77, "by_their_bonds_alone": 45, "in_the_pure_crystal": 37}, "8 THz": {"by_the_defects": 110, "by_their_bonds_alone": 72, "in_the_pure_crystal": 52}, "12 THz": {"by_the_defects": 96, "by_their_bonds_alone": 110, "in_the_pure_crystal": 86}}}, "lowest_resonance": {"frequency_THz": 4.1}, "the_guest's_neighbours": [{"to": "1 N", "distance_Å": 1.91, "stretching_constant_eV_per_Å2": 3.2}, {"to": "1 N", "distance_Å": 1.92, "stretching_constant_eV_per_Å2": 3.5}, {"to": "1 Si", "distance_Å": 2.5, "stretching_constant_eV_per_Å2": 6.8}], "principal_stiffnesses_against_moving_that_atom_alone_eV_per_Å2": {"P": [3.8, 11.6, 13.5]}}, "HSE06": {"mean_conductivity_at_300_K_without_free_carriers_W_per_m_K": {"pure": 207, "1e17 per cm³": 207, "1e18 per cm³": 204, "1e19 per cm³": 181, "1e20 per cm³": 106, "1e21 per cm³": 41.7}, "defects_per_cm3_that_lower_it_by": {"a tenth": 7.3e+18, "half": 1.1e+20}, "with_1e20_defects_per_cm3": {"fall_at_300_K_percent": 49, "added_thermal_resistivity_at_300_K_m_K_per_kW": 4.7, "conductivity_at_300_K_with_part_of_the_scattering_W_per_m_K": {"the change of the bonds alone, as if the guest had no mass": 127}, "other_conductivities_W_per_m_K": {"across c, at 300 K": {"pure": 143, "with_defects": 79.8}, "along c, at 300 K": {"pure": 336, "with_defects": 157}, "at 200 K": {"pure": 391, "with_defects": 154}, "at 400 K": {"pure": 137, "with_defects": 81.7}, "at 600 K": {"pure": 81.0, "with_defects": 56.9}, "with boundaries that limit free paths to 20 nm, at 300 K": {"pure": 25.3, "with_defects": 19.1}, "with boundaries that limit free paths to 100 nm, at 300 K": {"pure": 67.2, "with_defects": 38.7}, "with boundaries that limit free paths to 1000 nm, at 300 K": {"pure": 143, "with_defects": 66.5}}, "below_which_half_of_the_heat_is_carried_by_relaxation_times_at_300_K": {"frequency_THz": {"pure": 5.0}, "free_path_nm": {"pure": 260}}, "mean_scattering_rates_of_phonons_at_300_K_per_ns": {"2 THz": {"by_the_defects": 1.2, "by_their_bonds_alone": 1.0, "in_the_pure_crystal": 6.0}, "3 THz": {"by_the_defects": 17, "by_their_bonds_alone": 17, "in_the_pure_crystal": 13}, "4 THz": {"by_the_defects": 90, "by_their_bonds_alone": 14, "in_the_pure_crystal": 17}, "6 THz": {"by_the_defects": 75, "by_their_bonds_alone": 49, "in_the_pure_crystal": 37}, "8 THz": {"by_the_defects": 110, "by_their_bonds_alone": 74, "in_the_pure_crystal": 53}, "12 THz": {"by_the_defects": 100, "by_their_bonds_alone": 110, "in_the_pure_crystal": 86}}}, "lowest_resonance": {"frequency_THz": 4.2}, "the_guest's_neighbours": [{"to": "1 N", "distance_Å": 1.89, "stretching_constant_eV_per_Å2": 4.6}, {"to": "1 N", "distance_Å": 1.89, "stretching_constant_eV_per_Å2": 5.0}, {"to": "1 Si", "distance_Å": 2.48, "stretching_constant_eV_per_Å2": 7.2}], "principal_stiffnesses_against_moving_that_atom_alone_eV_per_Å2": {"P": [4.2, 13.2, 15.9]}}, "PBEsol": {"mean_conductivity_at_300_K_without_free_carriers_W_per_m_K": {"pure": 165, "1e17 per cm³": 165, "1e18 per cm³": 162, "1e19 per cm³": 146, "1e20 per cm³": 87.6, "1e21 per cm³": 34.2}, "defects_per_cm3_that_lower_it_by": {"a tenth": 8.4e+18, "half": 1.2e+20}, "with_1e20_defects_per_cm3": {"fall_at_300_K_percent": 47, "added_thermal_resistivity_at_300_K_m_K_per_kW": 5.3, "conductivity_at_300_K_with_part_of_the_scattering_W_per_m_K": {"the change of the bonds alone, as if the guest had no mass": 104}, "other_conductivities_W_per_m_K": {"across c, at 300 K": {"pure": 113, "with_defects": 65.5}, "along c, at 300 K": {"pure": 267, "with_defects": 132}, "at 200 K": {"pure": 306, "with_defects": 125}, "at 400 K": {"pure": 110, "with_defects": 68.0}, "at 600 K": {"pure": 65.5, "with_defects": 47.3}, "with boundaries that limit free paths to 20 nm, at 300 K": {"pure": 23.3, "with_defects": 17.8}, "with boundaries that limit free paths to 100 nm, at 300 K": {"pure": 59.0, "with_defects": 35.2}, "with boundaries that limit free paths to 1000 nm, at 300 K": {"pure": 118, "with_defects": 58.6}}, "below_which_half_of_the_heat_is_carried_by_relaxation_times_at_300_K": {"frequency_THz": {"pure": 4.9}, "free_path_nm": {"pure": 210}}, "mean_scattering_rates_of_phonons_at_300_K_per_ns": {"2 THz": {"by_the_defects": 1.7, "by_their_bonds_alone": 1.5, "in_the_pure_crystal": 7.8}, "3 THz": {"by_the_defects": 19, "by_their_bonds_alone": 17, "in_the_pure_crystal": 17}, "4 THz": {"by_the_defects": 110, "by_their_bonds_alone": 14, "in_the_pure_crystal": 21}, "6 THz": {"by_the_defects": 93, "by_their_bonds_alone": 55, "in_the_pure_crystal": 45}, "8 THz": {"by_the_defects": 120, "by_their_bonds_alone": 82, "in_the_pure_crystal": 66}, "12 THz": {"by_the_defects": 96, "by_their_bonds_alone": 110, "in_the_pure_crystal": 110}}}, "lowest_resonance": {"frequency_THz": 3.8}, "the_guest's_neighbours": [{"to": "1 N", "distance_Å": 1.94, "stretching_constant_eV_per_Å2": 2.4}, {"to": "1 N", "distance_Å": 1.95, "stretching_constant_eV_per_Å2": 2.7}], "principal_stiffnesses_against_moving_that_atom_alone_eV_per_Å2": {"P": [3.3, 10.3, 11.6]}}}, "agreement": "At 300 K, 1e20 of these defects per cm³ lower the mean conductivity by 49% in r²SCAN, 49% in HSE06 and 47% in PBEsol. So the methods agree closely on the added resistivity, whose largest value is 1.16 times the smallest. The lowest resonance is at 4.1 THz in r²SCAN, 4.2 THz in HSE06 and 3.8 THz in PBEsol.", "structure": {"host": {"cell_in_Å": {"r²SCAN": {"a": 7.605, "c": 2.906}, "HSE06": {"a": 7.598, "c": 2.902}, "PBEsol": {"a": 7.626, "c": 2.911}}, "sites_in_r²SCAN": [["Si", "6h", 0.1754, 0.406, 0.25], ["N", "2c", 0.3333, 0.6667, 0.25], ["N", "6h", 0.3303, 0.299, 0.25]], "starting_structure": "a measured one from the Crystallography Open Database"}, "the_guest's_place_in_r²SCAN_as_fractions_of_the_cell": [0.924, 0.97, 0.503], "nearby_atoms_in_r²SCAN_in_Å_from_the_guest_with_x_along_a_and_y_in_the_plane_of_a_and_b": [["P", 0.0, 0.0, 0.0], ["N", -0.8, -1.61, 0.64], ["N", -1.76, 0.37, -0.66], ["Si", -1.84, -1.47, -0.82], ["N", -0.6, 2.43, 0.71], ["Si", -2.02, 1.43, 0.8], ["N", 1.52, -2.02, -0.74], ["Si", 0.79, -2.58, 0.72], ["N", 1.83, 2.19, -0.73], ["N", 2.86, 0.0, 0.71], ["N", -1.95, 0.43, 2.19], ["N", -0.91, -1.81, -2.21], ["Si", 0.26, 2.94, -0.74], ["Si", -1.77, -1.29, 2.21], ["Si", 2.93, -0.96, -0.75], ["Si", -1.92, 1.38, -2.22], ["N", -0.53, 2.38, -2.18], ["N", 1.49, -1.97, 2.16], ["Si", 2.68, 1.73, 0.72]]}, "notes": {"on all the methods": ["These values are for this defect alone, spread at random, with no clusters or precipitates. The higher concentrations may be far more than the crystal can dissolve.", "A charged defect comes with free carriers or with other defects that balance its charge, and their own scattering is left out, as is any heat that carriers conduct. For a shallow dopant, the free carriers can scatter more than the dopant does.", "The charge's pull on the ions is included only within the supercell. In 16 tests in r²SCAN, carrying it on to 11 Å by Coulomb's law typically raised the added resistivity by about 10% (from −4 to +21%), so it's probably a little low here, unless other charges screen that pull. The rates at the lowest frequencies typically rose by half, and at most nearly threefold, while some others fell. In 56 more tests it moved the lowest resonance by over 10% in about a tenth, and at most by a factor of two.", "Scattering by the defect's spin, or by its hopping between equivalent distortions, is left out.", "Spin–orbit coupling is left out.", "In r²SCAN, the added resistivity at 1e20 per cm³ changes by 1% without the finest mesh of wavevectors, by relaxation times, and by 2% if the second neighbours' own force constants come from the strain alone.", "Our conductivity of pure β-Si3N4 is about twice the measured one in r²SCAN and HSE06, and 1.5 times in PBEsol. Li and others (1999) found 69 W/(m K) across c and 180 along it, in single grains of a ceramic, and Tatsumi, Togo and Tanaka (arXiv:1612.08480), who quote that, calculated nearly the same. We haven't explained the gap, though fresh force constants in PBEsol gave our own value again within 5%. So our conductivities, and the shares by which defects lower them, may be much too high.", "The pure crystal's own force constants and scattering rates were calculated once beforehand, in 600 core-hours, which the runs below leave out.", "VASP prints its BRMIX warning once in a charged cell's first, rough run, since that starts from neutral atoms' density. That one is harmless."]}, "run_times": ["r²SCAN relaxation in VASP (85 atoms): 607 s on 16 vCPUs (Intel Xeon).", "r²SCAN force constants in VASP, 7 runs (85 atoms): 1,047 to 1,719 s each on 16 vCPUs (AMD EPYC, Intel Xeon).", "the change in the force constants, and the supercell's stability, 4 runs: 1 to 3 s each on 4 vCPUs (AMD EPYC, Intel Xeon).", "r²SCAN relaxation in VASP (211 atoms): 1,449 s on 32 vCPUs (Intel Xeon).", "r²SCAN force constants in VASP, 5 runs (211 atoms): 1,389 to 2,767 s each on 32 vCPUs (AMD EPYC, Intel Xeon).", "the T-matrix, and the Boltzmann equation in phono3py, 3 runs: 131 to 237 s each on 16 vCPUs (AMD EPYC, Intel Xeon).", "the scattering's phase shifts, for any resonances, 3 runs: 65 to 66 s each on 16 vCPUs (AMD EPYC).", "HSE06 relaxation in VASP (85 atoms): 561 s on 32 vCPUs (Intel Xeon).", "HSE06 single point, with the orbitals' phases, in VASP (85 atoms): 226 s on 32 vCPUs (Intel Xeon).", "HSE06 force constants in VASP, 3 runs (85 atoms): 1,061 to 1,691 s each on 32 vCPUs (AMD EPYC, Intel Xeon).", "PBEsol relaxation in VASP (85 atoms): 271 s on 16 vCPUs (Intel Xeon).", "PBEsol force constants in VASP (85 atoms): 1,193 s on 16 vCPUs (Intel Xeon)."]}